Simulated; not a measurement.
{"formula": "NaLiPb2Br6", "space_group": "R3", "property": "refractive index and optical absorption", "method": {"name": "r²SCAN+rVV10 by independent particles, moved to HSE06's gap, without excitons, local fields, phonons or spin–orbit coupling", "program": "dft", "known_error": "In our tests on 54 crystals with direct gaps over 1.2 eV, it missed the refractive index measured below the gap by 3% on average, while Abbe numbers were about a quarter too high, and absorption near the edge was often only half the measured."}, "notes": ["The onsets share the error of HSE06's gap. In our tests on 56 compounds of Tl, Pb or Bi, HSE06 without spin–orbit coupling missed the measured gap by 0.5 eV on average, and was usually too wide.", "If this is a halide perovskite, its gap with the coupling is far too narrow: in our tests by 0.5 eV with germanium, and in static cubic cells by 1.1 to 2.1 with tin and 1.5 with lead.", "Coordinates of k are in the reciprocal axes of the conventional cell.", "The remaining notes are on the crystal's structure and ground state.", "Without spin–orbit coupling, the gap in r²SCAN+rVV10 of a halide of Tl or Pb is typically about 10% too narrow.", "With spin–orbit coupling a gap in r²SCAN+rVV10 is usually too narrow, so it needn't be nearer the real one than the gap without."], "caution": "Some of these results are doubtful; see the notes after them.", "structure": {"cell": {"a": 7.374, "c": 19.492}, "sites": [["Na", "3a", 0, 0, 0], ["Li", "3a", 0, 0, 0.4992], ["Pb", "3a", 0, 0, 0.3018], ["Pb", "3a", 0, 0, 0.8038], ["Br", "9b", 0.0465, 0.3336, 0.5712], ["Br", "9b", 0.0549, 0.6986, 0.0748]], "relaxed_in": "r²SCAN+rVV10", "starting_structure": "a calculated one from the Alexandria database"}, "values": {"refractive_index_at_long_wavelengths": 2.06, "electronic_permittivity": 4.25, "refractive_index_at_589_nm": 2.15, "refractive_index_at_589_nm_by_polarisation": {"across c": 2.17, "along c": 2.13}, "birefringence_at_long_wavelengths": 0.035, "birefringence_at_589_nm": 0.041, "abbe_number": 16, "onset_of_direct_absorption_at_1_per_μm_eV": 4.19, "onset_above_band_gap_eV": 0.15, "onset_of_direct_absorption_at_10_per_μm_eV": 4.31, "direct_absorption_at_589_nm_per_μm": 0, "efficiency_of_an_ideal_solar_cell_0.5_μm_thick_by_direct_absorption_percent": 0.0}, "ground_state": {"method": "r²SCAN+rVV10", "program": "dft", "energy_above_hull_meV_per_atom": 31, "magnetic_order": "none"}, "notes_on_the_results": {"notes": ["Every transition is moved up by 0.42 eV, which makes the least direct gap 4.19 eV, as in HSE06. The band gap in HSE06 is 4.05 eV, and without phonons nothing is absorbed between the two.", "The transition across r²SCAN+rVV10's least direct gap, at a point near k = (0.11, −0.04, 0.11), is allowed: its Kane energy 2|p|²/m is 1.46 eV, as a mean over polarisations (1.8 across c and 0.82 along c). Another strong transition lies only 0.08 eV higher, and isn't counted.", "Up to 11 eV, the mean ε₂, smoothed by 0.1 eV, has peaks of 5.9 at 4.6 eV, 8.9 at 5.4 eV and 4.6 at 9.7 eV.", "Spin–orbit coupling, which is left out, narrows the least direct gap by 1.09 eV, and may move the onsets by as much. A solar cell's efficiency could be far from this one."]}, "run_times": {"this_property": ["HSE06 single point with band energies (10 atoms, 16 k-points, bands at 4 k-points): 37 s on 16 vCPUs (Intel Xeon).", "r²SCAN+rVV10 single point with independent-particle optics (10 atoms, 4×4×4 k-mesh, 95 bands, k·p interpolation between the k-points): 59 s on 4 vCPUs (Intel Xeon).", "r²SCAN+rVV10 single point with independent-particle optics (10 atoms, 4×4×4 k-mesh, 1 k-point for the optics, 27 empty bands): 40 s on 4 vCPUs (Intel Xeon).", "Together these used 16 vCPU-minutes."]}}